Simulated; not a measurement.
{"step": "RhF6* → RhF5* + F*", "covered_by": "CO*, 8 in the cell, or 7.9 a nm²", "face": "Rh(111)", "about": "Part of a network of reactions for the thermal atomic layer deposition of Rh on itself. The slab was cut from the crystal at rev-vdW-DF2's lattice (a = 3.811 Å), and is 6.6 Å thick, with its lowest 50% of atoms held. In rev-vdW-DF2's tests of this slab with Cl, CO and an adatom, a finer k-mesh than the energies' moved an energy of adsorption by up to 0.01 eV (0.6%), a wider cell (where the site was the same) by 0.04 eV (2.1%), and more held layers by 0.06 eV (3.0%), where the percentages are of those energies' mean size. The clean slab has no moment in rev-vdW-DF2, but r²SCAN+rVV10 has a magnetic state that is 3 meV an atom lower, which isn't used.", "method": "Plane-wave PAW DFT in our DFT code. rev-vdW-DF2 made the structures and vibrations, from starts that learned potentials proposed, and r²SCAN+rVV10, optB88-vdW and RPBE are single points on those structures. optB88-vdW is close kin to rev-vdW-DF2, so their agreement shows little. RPBE has no dispersion, so it binds large fragments too weakly, to the slab and to each other. A star marks what is adsorbed. Energies are electronic, with no zero-point energy unless they say so. PET-MAD ran with D3 dispersion. The slab is Rh64, with its lowest 32 atoms held, in a cell of 1.01 nm² by 25 Å, with a dipole correction. Its k-mesh is 2×2 shifted for structures and 3×3 shifted for energies, which are extrapolated from a Gaussian smearing of 0.2 eV. Each energy had a search for lower electronic states. rev-vdW-DF2's also tested for a magnet, and the other methods have spin only where it found one. In a bond or a structure the slab's atoms are marked (s) and the layer's (l), and z is from the slab's highest atom under the layer alone. Atoms count as bonded within 1.22 times the sum of their covalent radii plus 0.1 Å, and hollows of different stacking aren't told apart. Wavenumbers are with the slab held still, so by the reduced mass the stretch of a bond to one of its atoms is too low, by up to about half where that atom is much the lighter. The layer is held still too, so the stretch of a heavy atom's bond to one of its light atoms can be several times too low. The layer's copies are spectators, and whatever the equation names is added to them. Every structure has that same count, which stay whole on the slab but are arranged anew, and its energy is taken against the layer alone, as its own search arranged it, which needn't be the lowest way. What is added can squeeze the spectators into the rest of a small cell, which can cost more than on a wide face at this coverage. Only a metal atom that is added, bare or in a complex, may bond to spectators, and not if one of its ligands is their like. Any other bond to one counts as another species, and so as another step. Whether such a layer would form, or last at a process's temperature, isn't tested here. Each reactant and product is at its lowest found, in a cell of its own with the whole layer. But RhF6* was sought by landing the free molecule, so a lower form may lie behind a barrier. A path may pass through such a form, and the values still count from the given one.", "the_layer_alone_in_rev-vdW-DF2": {"copies_by_their_bonds": {"C to 3 Rh": 8}}, "search": "The learned potential PET-MAD began 18 scans and 40 guesses with the bonds half made, tried tops in 112 further arrangements of the spectators, and refined the lowest. DFT tried 2 of its lowest paths, and a lower one may exist. Moves between sites, of the spectators too, are taken to be faster than the step.", "known_errors": ["Against 15 barriers of small molecules on Ru, Rh, Ir and NiAl, derived from measurements (three are those of functionals that match molecular beams, one of them RPBE), the mean absolute error was 0.41 eV (46% of the mean size) in rev-vdW-DF2, 0.50 (55%) in r²SCAN+rVV10, 0.35 (39%) in optB88-vdW and 0.16 (18%) in RPBE. On average rev-vdW-DF2 put the 7 from the gas 0.56 eV (77%) too low, the 5 splittings on the surface 0.29 eV (31%) too low and the 3 recombinations 0.28 eV (22%) too high. In rev-vdW-DF2, 29 differences between them of over 0.2 eV (0.87 on average) were 58% off, and 86% had the right sign. So rev-vdW-DF2 missed our pass mark (0.2 eV and 25%, with differences under 50% off and 85% right in sign). RPBE met it. Trends between faces are barely tested. No measured case had a halogen, a precursor or a large ligand, or was on Mo or a silicide.", "In all 26 whole reactions that were checked against tabulated enthalpies (of metal halides, carbonyls and RuO₄), all four methods put the way from the gaseous precursor to the film too far uphill, by a mean 1.6 to 1.9 eV a molecule (47% to 57% of the mean size). Their spread doesn't show this error, and how it's shared among the steps is unknown.", "That check is of clean faces. Among spectators only two values were checked, water's binding among O on Ru and CO's barrier to burning among O on Rh (with 0.44 of a layer, against the measured 0.5), and the mean absolute error was 0.18 eV (20% of the mean size) in rev-vdW-DF2, 0.33 (37%) in r²SCAN+rVV10, 0.18 (21%) in optB88-vdW and 0.27 (30%) in RPBE. These are too few for a pass.", "A lower arrangement may exist. A fragment that is no step's reactant has seldom had such a start.", "Of 161 random states and tops on covered faces, a search twice as long from another seed found one lower by over 0.1 eV for 29 (18%), by 1.12 eV at most, and only a higher one for 25. It found one for 1 of the 2 that had none.", "In 14 random cases with no spin in the narrower cells, VASP's r²SCAN+rVV10 gave the saddles' heights over their two ends within 0.008 eV of this program's on average (1.0% of their mean size), and 0.04 eV at worst."], "outcome": "The top is a saddle that was converged on DFT's forces, with a negative curvature along its mode. DFT relaxations from its two sides gave the structures before and after it. Those could stop at 0.05 eV/Å, so either may be a shelf and no true minimum.", "top_above_the_reactants_eV": {"covered": {"rev-vdW-DF2": 0.74, "r²SCAN+rVV10": 0.66, "optB88-vdW": 0.72, "RPBE": 0.78, "range": "0.12 eV, 17% of their mean size (0.08 eV without RPBE)"}, "clean": {"rev-vdW-DF2": 0.32, "r²SCAN+rVV10": 0.07, "optB88-vdW": 0.3, "RPBE": 0.77}}, "top_above_the_free_molecule_eV": {"covered": {"rev-vdW-DF2": -2.33, "r²SCAN+rVV10": -3.15, "optB88-vdW": -2.81, "RPBE": -0.7, "range": "2.45 eV, 109% of their mean size (0.82 eV without RPBE)", "signs": "agree"}, "clean": {"rev-vdW-DF2": -3.76, "r²SCAN+rVV10": -4.65, "optB88-vdW": -4.01, "RPBE": -2.29}}, "rise_of_the_top_from_the_clean_face_eV": {"rev-vdW-DF2": 1.43, "r²SCAN+rVV10": 1.5, "optB88-vdW": 1.2, "RPBE": 1.59, "range": "0.39 eV, 27% of their mean size (0.30 eV without RPBE)", "signs": "agree"}, "rates": {"about": "By transition-state theory, at kT/h over the highest in free energy of the top and the two sides, with no tunnelling, diffusion or count of equivalent paths. Where two fragments meet, a constant is per site, and is to be multiplied by both coverages. The adsorbate's atoms vibrate harmonically on a rigid slab, with imaginary modes and those under 50 cm⁻¹ raised to that, which understates the entropy of what is loosely bound. They leave out the layer's own vibrations and the entropy of its arrangements. The products apart have no energy here, so no rise to them is counted.", "°C": [200, 300, 400], "forward": {"rev-vdW-DF2_zero_point_change_to_the_top_eV": -0.03, "rev-vdW-DF2_prefactor_over_the_top_at_300_°C_per_s": "1.1e+13", "log10_rate_constant_per_s": {"rev-vdW-DF2": [5.4, 6.8, 7.7], "r²SCAN+rVV10": [6.2, 7.4, 8.3], "optB88-vdW": [5.6, 6.9, 7.9], "RPBE": [5.0, 6.4, 7.4], "range": [1.2, 1.0, 0.9], "range_without_RPBE": [0.8, 0.6, 0.6]}}, "from_the_gas": {"about": "Of an ideal gas that is trapped at every collision, and then either leaves or takes this step, on 15 sites a nm². It assumes a free way to where the path begins, which may be a ready hole in the layer, so the real chance may be orders of magnitude lower.", "collisions_per_site_and_s_at_10_Pa": [5500.0, 5000.0, 4600.0], "log10_chance_per_collision_if_the_way_in_is_free": {"rev-vdW-DF2": [0.0, 0.0, 0.0], "r²SCAN+rVV10": [0.0, 0.0, 0.0], "optB88-vdW": [0.0, 0.0, 0.0], "RPBE": [0.0, 0.0, 0.0], "range": [0.0, 0.0, 0.0], "range_without_RPBE": [0.0, 0.0, 0.0]}}}, "in_rev-vdW-DF2": {"apart": {"RhF6*": "F to 1 Rh (×3)"}, "along_the_path": {"before": {"eV_against_the_top_on_the_structures_mesh": -0.81, "parting_Rh1–F5_Å": 2.0, "bonded": "F to 1 Rh (×3)"}, "top": {"eV_against_the_top_on_the_structures_mesh": 0.0, "parting_Rh1–F5_Å": 2.78, "bonded": "F to 1 Rh (×3)"}, "after": {"eV_against_the_top_on_the_structures_mesh": -0.52, "parting_Rh1–F5_Å": 4.09, "bonded": "F to 1 Rh (×3); F to 3 Rh"}}, "at_the_top": {"bonds_to_the_slab_Å": {"F2–Rh(s)": [2.11], "F5–Rh(s)": [2.02], "F7–Rh(s)": [2.05]}, "own_bonds_Å": {"Rh1–F2": 1.99, "Rh1–F3": 1.86, "Rh1–F4": 1.88, "Rh1–F6": 1.86, "Rh1–F7": 2.01}, "bader_charge_e": -1.44, "bader_charges_e": {"Rh1": 1.78, "F2": -0.6, "F3": -0.47, "F4": -0.49, "F5": -0.6, "F6": -0.47, "F7": -0.58}, "work_function_eV": {"the_layer_alone": 7.17, "with_it": 7.73}, "moment_of_the_cell_μB": 0.65, "wavenumbers_cm-1": "74i 36 54 69 81 115 126 148 165 169 220 223 259 300 326 378 446 455 573 621 633", "to_the_nearest_spectators_Å": ["F2–C(l) 2.68", "F4–O(l) 2.74", "F5–C(l) 2.78"], "structure_Å": "Rh1 0.00 0.00 3.24; F2 -0.22 1.39 1.83; F3 -0.23 1.36 4.49; F4 -1.82 -0.29 2.84; F5 2.33 0.47 1.79; F6 0.36 -1.27 4.55; F7 0.40 -1.45 1.91; Rh(s) -0.81 0.96 -0.14; Rh(s) 1.92 0.92 -0.14; Rh(s) 0.52 -1.35 -0.14; C(l) -2.18 3.22 1.87; O(l) -2.18 -3.00 2.56; C(l) 3.13 3.13 1.87"}}, "notes": ["The two faces' tops are bound in unlike ways, so their difference includes a change of path."], "doubts": ["The barrier to getting through the layer from the gas has no estimate here, and may be what limits this step.", "Some of these results are doubtful; see the notes after them."], "notes_on_the_results": {"doubts": ["RhF6* has a moment, but r²SCAN+rVV10 would make the whole slab a magnet. So that method ran without spin, and its energy includes rev-vdW-DF2's change with spin, of -0.08 eV.", "RhF6* on the clean face has a moment, but r²SCAN+rVV10 would make the whole slab a magnet. So that method ran without spin, and its energy includes rev-vdW-DF2's change with spin, of -0.07 eV.", "The top has a moment, but r²SCAN+rVV10 would make the whole slab a magnet. So that method ran without spin, and its energy includes rev-vdW-DF2's change with spin, of -0.03 eV."]}, "run_times": ["a search for a fragment's layers with the learned potential PET-MAD (104 atoms): 1,546 s on 16 vCPUs (AMD EPYC).", "anneals by molecular dynamics, and relaxations with a learned potential, and not DFT (80 atoms): 103 s on one shared H100.", "relaxations with a learned potential, and not DFT (80 atoms): 1 s on one shared H100.", "rev-vdW-DF2 relaxation of a slab in our DFT code, 4 runs (80 atoms): 43 to 122 s each on 16 vCPUs (AMD EPYC).", "rev-vdW-DF2 single point on a slab in our DFT code, with a search for lower electronic states, 4 runs (80 to 87 atoms): 28 to 589 s each on 16 vCPUs (AMD EPYC, Intel Xeon).", "a search for a fragment's poses with the learned potential PET-MAD (71 atoms): 843 s on 16 vCPUs (AMD EPYC).", "a search for a step's saddles with the learned potential PET-MAD, 2 runs (71 to 87 atoms): 796 to 1,011 s each on 16 vCPUs (AMD EPYC).", "a search for a fragment's poses among spectators with the learned potential PET-MAD (87 atoms): 1,483 s on 16 vCPUs (Intel Xeon).", "rev-vdW-DF2 search for a saddle and its ends in our DFT code, with the learned potential PET-MAD choosing the steps (87 atoms): 1,385 s on 16 vCPUs (AMD EPYC).", "r²SCAN+rVV10 single point on a slab in our DFT code, with a search for lower electronic states, 2 runs (80 to 87 atoms): 123 to 578 s each on 16 vCPUs (AMD EPYC, Intel Xeon).", "optB88-vdW single point on a slab in our DFT code, with a search for lower electronic states, 2 runs (80 to 87 atoms): 46 to 910 s each on 16 vCPUs (AMD EPYC, Intel Xeon).", "RPBE single point on a slab in our DFT code, with a search for lower electronic states, 2 runs (80 to 87 atoms): 36 to 1,020 s each on 16 vCPUs (AMD EPYC, Intel Xeon).", "rev-vdW-DF2 force constants of an adsorbate by finite differences in our DFT code, 2 runs (87 atoms): 711 to 842 s each on 16 vCPUs (Intel Xeon)."]}